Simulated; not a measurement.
{"formula": "Ba3Sc2O5Se", "space_group": "P4/mmm", "property": "lattice thermal conductivity", "of": {"temperature_K": 300}, "method": {"name": "the phonons' Boltzmann equation with three-phonon, four-phonon and isotope scattering, and wave-like tunnelling between branches, on forces from r²SCAN", "program": "The DFT code, phono3py 4.13 and FourPhonon 1.3, with our own scripts for the force constants", "known_error": "In our test of r²SCAN near 300 K on 44 crystals that are bonded in three dimensions, it lay typically 13% above single crystals' measured values and 50% above polycrystals', and one in ten was off by a factor of 2."}, "notes": ["The crystal is taken as perfectly ordered, and any mixing of its elements on one kind of site, as in a solid solution, would usually lower the conductivity, and greatly if their masses differ widely.", "The conductivity is a mean over directions, for the perfect lattice as it is at 0 K, whether or not that survives to this temperature.", "The force constants were fitted to the forces in 80 randomly displaced supercells, with Born charges found by perturbation theory with r²SCAN.", "The strongest bonds set the cubic forces' share, which says little of a loosely held atom.", "The carriers' medians are weighted by the heat that each mode carries, and that of the free path needn't be the product of the other two. These medians follow whichever modes still carry the heat, so more scattering can raise them.", "The carriers' speed along a direction is only its part that way, and the figures that name no direction are of the mean.", "Branches are counted from the lowest at each wavevector.", "The phonons' mesh has 845 wavevectors, and a listed mode's share of the heat is that of all its equivalent wavevectors together. The modes nearest Γ also stand for the longer waves that the mesh misses, so their shares, and those of the lowest frequencies, depend on the mesh.", "Tunnelling between branches is in the conductivity, and is left out of the shares of the heat and of the medians.", "The grains' walls are taken to scatter every phonon. The values by axis within one grain have the bulk crystal's tunnelling.", "An element's sites are numbered in the order in which the structure lists them.", "Wavevectors q are in the reciprocal axes of the conventional cell.", "The remaining notes are on the crystal's structure and ground state.", "The gap in r²SCAN is typically 20 to 30% too narrow, by our tests."], "values": {"conductivity_W_per_m_K": 3.6, "conductivity_by_axis_W_per_m_K": {"a": 4.6, "b": 4.6, "c": 1.6}, "isotopically_pure_conductivity_W_per_m_K": 3.6, "conductivity_in_100_nm_grains_W_per_m_K": 2.8, "conductivity_by_axis_within_one_100_nm_grain_W_per_m_K": {"a": 3.7, "b": 3.7, "c": 1.1}, "frequency_below_which_heat_is_carried_in_100_nm_grains_cm-1": {"50%": 101, "90%": 344}, "percent_of_heat_by_the_lowest_three_branches_in_100_nm_grains": 33, "lattice_thermal_diffusivity_mm2_per_s": 1.8, "isochoric_heat_capacity_MJ_per_m3_K": 1.96, "heat_carriers": {"median_free_path_nm": 8.6, "median_speed_km_per_s": 2.5, "median_lifetime_ps": 5.7, "percent_of_heat_capacity_that_carries_half_the_heat": 3.5}, "heat_carriers_along_the_best_direction": {"median_speed_km_per_s": 2.1, "median_lifetime_ps": 5.0, "percent_of_heat_capacity_that_carries_half_the_heat": 2.4}, "heat_carriers_along_the_worst_direction": {"median_speed_km_per_s": 1.8, "median_lifetime_ps": 15, "percent_of_heat_capacity_that_carries_half_the_heat": 0.22}, "frequency_below_which_heat_is_carried_cm-1": {"50%": 75, "90%": 324}, "percent_of_heat_by_frequency_cm-1": {"0 to 50": 33, "50 to 100": 27, "100 to 150": 6, "150 to 200": 3, "200 to 250": 8, "250 to 300": 8, "300 to 350": 7, "350 to 400": 3, "over 400": 5}, "percent_of_heat_by_branch": {"1": 12, "2": 16, "3": 16, "4": 6, "5": 4, "6": 2, "7 to 33": 44}, "modes_that_carry_the_most_heat": [{"branch": 3, "at": "q = (1/13, 0, 0)", "equivalent_wavevectors": 4, "frequency_cm-1": 33, "speed_km_per_s": 5.2, "lifetime_ps": 41, "percent_of_heat": 6.0}, {"branch": 1, "at": "q = (1/13, 0, 1/5)", "equivalent_wavevectors": 8, "frequency_cm-1": 22, "speed_km_per_s": 2.5, "lifetime_ps": 55, "percent_of_heat": 3.0}, {"branch": 3, "at": "q = (0, 0, 1/5)", "equivalent_wavevectors": 2, "frequency_cm-1": 24, "speed_km_per_s": 4.0, "lifetime_ps": 62, "percent_of_heat": 2.5}, {"branch": 2, "at": "q = (1/13, 0, 0)", "equivalent_wavevectors": 4, "frequency_cm-1": 23, "speed_km_per_s": 3.6, "lifetime_ps": 34, "percent_of_heat": 2.3}, {"branch": 3, "at": "q = (1/13, 1/13, 0)", "equivalent_wavevectors": 4, "frequency_cm-1": 50, "speed_km_per_s": 5.2, "lifetime_ps": 16, "percent_of_heat": 2.0}, {"branch": 5, "at": "q = (2/13, 1/13, 1/5)", "equivalent_wavevectors": 16, "frequency_cm-1": 75, "speed_km_per_s": 3.6, "lifetime_ps": 9.4, "percent_of_heat": 1.8}, {"branch": 2, "at": "q = (1/13, 1/13, 0)", "equivalent_wavevectors": 4, "frequency_cm-1": 23, "speed_km_per_s": 2.5, "lifetime_ps": 55, "percent_of_heat": 1.6}, {"branch": 3, "at": "q = (1/13, 0, 1/5)", "equivalent_wavevectors": 8, "frequency_cm-1": 40, "speed_km_per_s": 4.4, "lifetime_ps": 8.6, "percent_of_heat": 1.5}], "heat_capacity_weighted_anharmonic_linewidth_percent_of_frequency": 2.2, "cubic_forces_at_classical_thermal_displacements_percent_of_harmonic": 14, "four_phonon_percent_of_heat_carrying_phonons_scattering": 11, "tunnelling_percent_of_conductivity": 6}, "structure": {"cell": {"a": 4.169, "c": 11.54}, "sites": [["Ba", "1a", 0, 0, 0], ["Ba", "2g", 0, 0, 0.3431], ["Sc", "2h", 0.5, 0.5, 0.1713], ["O", "1c", 0.5, 0.5, 0], ["O", "4i", 0, 0.5, 0.195], ["Se", "1d", 0.5, 0.5, 0.5]], "relaxed_in": "r²SCAN", "starting_structure": "a calculated one, made by putting other elements into a structure from the Materials Project or the Crystallography Open Database and relaxing it with the learned potential PET-OMat"}, "ground_state": {"method": "r²SCAN", "program": "dft", "energy_above_hull_meV_per_atom": 0, "magnetic_order": "none"}, "notes_on_the_results": {"notes": ["The conductivity would be 13% higher without four-phonon scattering, and 1% lower in the relaxation-time approximation.", "Our own correction for the longest sound waves, which phono3py's mesh samples poorly, gives 10% of the conductivity.", "Tunnelling isn't calculated again for the mean values without four-phonon scattering, with one isotope of each element and in grains, but is held at 0.21 W/(m K).", "By the fitted force constants, the lowest optical mode at Γ is 66 cm⁻¹, moving the atoms mostly perpendicular to c, with 85% of its kinetic energy on Ba (85% on Ba2); and the lowest mode of the waves that double the cell, at Z, is 30 cm⁻¹, moving the atoms mostly perpendicular to c, with 73% of its kinetic energy on Ba (39% on Ba2 and 33% on Ba1), 15% on Sc and 12% on O. Under 40 cm⁻¹ the fit can be off by tens of cm⁻¹, and can hide a weak instability.", "A separate calculation of its harmonic spectrum, by frozen waves, found no imaginary mode at its own wavevectors."]}, "run_times": {"this_property": ["Drawing of randomly displaced supercells: 1 s on 4 vCPUs (Intel Xeon).", "r²SCAN single point, 68 runs: from 11 s (44 atoms, 3 k-points) to 36 s (33 atoms, 12 k-points) on 4 vCPUs (AMD EPYC), summing to 25 min.", "r²SCAN single point, 16 runs: from 8 s (44 atoms, 2×2×2 k-mesh) to 17 s (55 atoms, 2×2×2 k-mesh) on 16 vCPUs (AMD EPYC), summing to 3.5 min.", "r²SCAN DFPT permittivity and Born charges with their ground state (11 atoms, 50 k-points, further k-points of its own for the field's response): 20 s on 4 vCPUs (AMD EPYC 9R05).", "phono3py and FourPhonon, phonon Boltzmann transport with three-phonon scattering and randomly sampled four-phonon processes, after a fit of force constants to given forces (11 atoms, 845 three-phonon q-points): 2.5 min on 16 vCPUs (Intel Xeon).", "Together these used 3.3 vCPU-hours."]}}